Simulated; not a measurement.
{"formula": "LiCaAcSe3", "space_group": "P2_1/m", "property": "spin–orbit splittings at the band edges", "method": {"name": "r²SCAN with spin–orbit coupling", "program": "dft", "known_error": "In our tests on 11 semiconductors with no atom heavier than tellurium, r²SCAN's split-off energies were typically 5% under the measured ones (in Carrier and Wei, arXiv:cond-mat/0403409), while its gaps are usually too narrow, and its spin splittings have had only one test against measurement (Sakano et al., arXiv:1205.3005)."}, "notes": ["The bands, and so the gap, were made self-consistent with spin–orbit coupling, with no atom moved.", "The crystal has an inversion, which with time reversal keeps every level twofold, so no band's spins are split.", "Coordinates of k are in the reciprocal axes of the conventional cell.", "The remaining notes are on the crystal's structure and ground state.", "The gap in r²SCAN+rVV10 is typically 20 to 30% too narrow, by our tests."], "structure": {"cell": {"a": 8.622, "b": 4.207, "c": 9.07, "beta": 103.13}, "sites": [["Li", "2e", 0.0913, 0.25, 0.0923], ["Ca", "2e", 0.6627, 0.25, 0.6617], ["Ac", "2e", 0.1854, 0.25, 0.7332], ["Se", "2e", 0.1005, 0.25, 0.369], ["Se", "2e", 0.5723, 0.25, 0.3307], ["Se", "2e", 0.7914, 0.25, 0.9953]], "relaxed_in": "r²SCAN+rVV10", "starting_structure": "a calculated one from the Alexandria database"}, "values": {"r²SCAN_gap_without_the_coupling_eV": 1.88, "r²SCAN_gap_with_the_coupling_eV": 1.87, "valence_top_at": "zone-boundary point k = (0.5, 0, −0.5)", "conduction_bottom_at": "Γ", "valence_spin_splitting_meV": 0, "valence_spin_splitting_coefficient_α_eV_Å": 0, "conduction_spin_splitting_meV": 0, "conduction_spin_splitting_coefficient_α_eV_Å": 0}, "ground_state": {"method": "r²SCAN+rVV10", "program": "dft", "energy_above_hull_meV_per_atom": 41, "magnetic_order": "none"}, "notes_on_the_results": {"notes": ["Without the coupling, neither edge is a threefold level that lies clear of the other bands, so no split-off energy is given."]}, "run_times": {"this_property": ["r²SCAN single point, 2 runs (12 atoms): 34 s (36 k-points) and 91 s (120 k-points) on 4 vCPUs (Intel Xeon).", "r²SCAN single point with band energies (12 atoms, 36 k-points, bands at 85 k-points): 23 s on 16 vCPUs (Intel Xeon).", "r²SCAN single point with band energies (12 atoms, 36 k-points, bands at 16 k-points): 46 s on 4 vCPUs (Intel Xeon).", "r²SCAN+SOC single point with band energies (12 atoms, 36 k-points, with a search for the band edges over many further k-points): 13 min on 16 vCPUs (Intel Xeon).", "Together these used 3.9 vCPU-hours."]}}